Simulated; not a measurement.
{"conductor": "Re (hcp)", "space_group": "P6_3/mmc (194)", "shape": "a free-standing (0001) film", "atoms_in_the_bare_cut's_repeat": "Re5", "nominal_thickness_nm_at_r²SCAN's_lattice": 1.12, "series": ["The (0001) films of Re (hcp)", "Conductors' bare films of about 1.15 nm in thickness"], "about": "The ballistic conductance counts the channels that are open along the current, with the atoms at rest. It's the most that this perfect periodic structure could pass, with ideal contacts, and isn't a resistivity: a real line conducts far less once it's longer than a mean free path, and roughness can scatter its surface's states most.", "method": "Plane-wave PAW DFT in VASP, in r²SCAN, PBEsol, RPBE and PBEsol+SOC, at 450 eV, with the datasets Re, about 15 Å of vacuum and no dipole correction. The structure is r²SCAN's, and in PBEsol and RPBE it's scaled evenly to that method's own bulk volume, without being relaxed again. PBEsol+SOC adds spin–orbit coupling to PBEsol's converged potential, without further self-consistency. The self-consistent run, which gives the work function, has a Gaussian smearing of 0.06 eV, and k-points that span 60 Å or more. In its fixed potential we took the bands and their slopes at 1182 k-points in r²SCAN, on a mesh that is 3 times as fine near the Fermi level. Our own script then continued each level linearly across its cell of that mesh, found the chemical potential at 300 K, and averaged the number of open channels over the electrons' energies. The bulk's values are calculated likewise, along the same direction. The nominal thickness is that of a layer that holds the conductor's atoms at the bulk's mean volume for an atom. The excess energy is at 0 K, over as much of the bulk crystal as its atoms make. 1 fΩ m² is 10⁻¹⁵ Ω m², and one quantum is 77.5 µS.", "structure_found_by": "It's a flat cut through the crystal. It keeps r²SCAN's bulk lattice along its plane, in the shortest repeat. PBEsol relaxed all its atoms, both as cut and from a shaken start with no symmetry. The shaken one ended no lower, to within 4 meV, so r²SCAN then relaxed the other. Longer repeats and other packings weren't searched, so it needn't be the lowest form, and a real film might reconstruct or break up. r²SCAN's relaxation has 0.1 eV of smearing, and k-points that span 40 Å or more. With those it also tried a start with parallel moments and one with mixed signs. No moment of 0.1 μB stayed that lowers the cell by 3 meV, so the final runs start with no spin.", "tests": "Our sums gave free electrons' exact conductance within 1% in one, two and three dimensions, but they can miscount at a node or a small gap, usually upwards, unless the mesh there is very fine. Several metals' bulk conductances are within about 1% of those that a second code, our DFT code, gave by another method, and CoSi's and CuAl2's within 3%. A finer mesh moved most tested bulks' by at most about 1%. In seven films, of Cu, Ru, Mo, NiAl, MoP, CoSi and NbAs, a cutoff of 600 eV, 5 Å more vacuum, denser k-points or a finer mesh for the bands moved r²SCAN's conductance by at most 1.1%, its excess energy by 0.4% and its work function by 0.03 eV (0.7%). ", "lab_check": "The conductance hasn't been checked against measurements. The work functions missed our check, on 24 clean faces of ten elements, in films of 1.5 nm or more, against Derry, Kern and Worth's recommended values (as arXiv:1902.07811 quotes them). On average r²SCAN's were 0.28 eV (5.9%) off, PBEsol's 0.20 eV (4.2%) and RPBE's 0.41 eV (8.7%), mostly too low, where our mark was 5%. Their changes between faces were 38 to 43% off, against a mark of 35%, though about 89% had the right sign.", "results": {"r²SCAN": {"ballistic_conductance_along": {"[11-20]": {"in_quanta_of_2e2_over_h_per_nm_of_width": 18.2, "per_area_of_the_cross_section_per_fOhm_m2": 1.27, "the_bulk's_per_fOhm_m2": 1.11, "over_the_bulk's": 1.14, "quanta_with_the_chemical_potential_shifted_by_eV": {"-0.2": 16.6, "-0.1": 17.6, "+0.1": 18.2, "+0.2": 18.2}, "conductivity_over_the_bulk's_if_all_states_had_one_lifetime": 1.28}, "[1-100]": {"in_quanta_of_2e2_over_h_per_nm_of_width": 18.3, "per_area_of_the_cross_section_per_fOhm_m2": 1.27, "the_bulk's_per_fOhm_m2": 1.11, "over_the_bulk's": 1.14, "quanta_with_the_chemical_potential_shifted_by_eV": {"-0.2": 16.7, "-0.1": 17.7, "+0.1": 18.2, "+0.2": 18.4}, "conductivity_over_the_bulk's_if_all_states_had_one_lifetime": 1.28}}, "density_of_states_at_the_chemical_potential_per_eV_and_atom_of_the_conductor": 0.762, "the_bulk's_density_of_states": 0.708, "work_function_eV": 5.06, "excess_energy_eV_per_atom": 0.467, "excess_energy_per_nominal_surface_J_m2": 2.84}, "PBEsol": {"lengths_scaled_by": 0.9967, "ballistic_conductance_along": {"[11-20]": {"in_quanta_of_2e2_over_h_per_nm_of_width": 18.8, "per_area_of_the_cross_section_per_fOhm_m2": 1.31, "the_bulk's_per_fOhm_m2": 1.16, "over_the_bulk's": 1.13, "quanta_with_the_chemical_potential_shifted_by_eV": {"-0.2": 17.9, "-0.1": 18.2, "+0.1": 19.0, "+0.2": 19.1}, "conductivity_over_the_bulk's_if_all_states_had_one_lifetime": 1.29}, "[1-100]": {"in_quanta_of_2e2_over_h_per_nm_of_width": 18.9, "per_area_of_the_cross_section_per_fOhm_m2": 1.31, "the_bulk's_per_fOhm_m2": 1.16, "over_the_bulk's": 1.14, "quanta_with_the_chemical_potential_shifted_by_eV": {"-0.2": 18.0, "-0.1": 18.3, "+0.1": 19.1, "+0.2": 19.3}, "conductivity_over_the_bulk's_if_all_states_had_one_lifetime": 1.29}}, "density_of_states_at_the_chemical_potential_per_eV_and_atom_of_the_conductor": 0.813, "the_bulk's_density_of_states": 0.742, "work_function_eV": 5.09, "excess_energy_eV_per_atom": 0.497, "excess_energy_per_nominal_surface_J_m2": 3.04}, "RPBE": {"lengths_scaled_by": 1.0086, "ballistic_conductance_along": {"[11-20]": {"in_quanta_of_2e2_over_h_per_nm_of_width": 18.4, "per_area_of_the_cross_section_per_fOhm_m2": 1.27, "the_bulk's_per_fOhm_m2": 1.1, "over_the_bulk's": 1.15, "quanta_with_the_chemical_potential_shifted_by_eV": {"-0.2": 17.1, "-0.1": 17.7, "+0.1": 18.4, "+0.2": 18.6}, "conductivity_over_the_bulk's_if_all_states_had_one_lifetime": 1.29}, "[1-100]": {"in_quanta_of_2e2_over_h_per_nm_of_width": 18.4, "per_area_of_the_cross_section_per_fOhm_m2": 1.27, "the_bulk's_per_fOhm_m2": 1.1, "over_the_bulk's": 1.15, "quanta_with_the_chemical_potential_shifted_by_eV": {"-0.2": 17.2, "-0.1": 17.8, "+0.1": 18.5, "+0.2": 18.7}, "conductivity_over_the_bulk's_if_all_states_had_one_lifetime": 1.29}}, "density_of_states_at_the_chemical_potential_per_eV_and_atom_of_the_conductor": 0.855, "the_bulk's_density_of_states": 0.775, "work_function_eV": 4.83, "excess_energy_eV_per_atom": 0.418, "excess_energy_per_nominal_surface_J_m2": 2.5}, "PBEsol+SOC": {"lengths_scaled_by": 0.9967, "ballistic_conductance_along": {"[11-20]": {"in_quanta_of_2e2_over_h_per_nm_of_width": 17.2, "per_area_of_the_cross_section_per_fOhm_m2": 1.2, "the_bulk's_per_fOhm_m2": 0.973, "over_the_bulk's": 1.23, "quanta_with_the_chemical_potential_shifted_by_eV": {"-0.2": 16.2, "-0.1": 16.9, "+0.1": 17.1, "+0.2": 16.7}, "conductivity_over_the_bulk's_if_all_states_had_one_lifetime": 1.35}, "[1-100]": {"in_quanta_of_2e2_over_h_per_nm_of_width": 17.3, "per_area_of_the_cross_section_per_fOhm_m2": 1.21, "the_bulk's_per_fOhm_m2": 0.974, "over_the_bulk's": 1.24, "quanta_with_the_chemical_potential_shifted_by_eV": {"-0.2": 16.1, "-0.1": 17.0, "+0.1": 17.3, "+0.2": 17.1}, "conductivity_over_the_bulk's_if_all_states_had_one_lifetime": 1.35}}, "density_of_states_at_the_chemical_potential_per_eV_and_atom_of_the_conductor": 0.778, "the_bulk's_density_of_states": 0.667}}, "agreement_on_the_conductance_per_area": {"[11-20]": {"range_across_methods_as_percent_of_their_mean": 9, "it_is": "above the bulk's in every method"}, "[1-100]": {"range_across_methods_as_percent_of_their_mean": 8, "it_is": "above the bulk's in every method"}}, "inside_the_film": {"about": "In r²SCAN. The shares of the conductance along [11-20] weigh each state by its projections on the atoms' spheres, which favour d orbitals.", "layers": 5, "spacings_of_the_top_layers_in_the_bulk_and_here_A": [[2.231, 2.115], [2.231, 2.269], [2.231, 2.269]], "percent_of_the_conductance_by_layer_from_the_top": [["Re", 23.8], ["Re", 14.9], ["Re", 22.5], ["Re", 14.9], ["Re", 23.8]]}, "structure_in_r²SCAN": {"repeat_A": [[2.7583, 0.0, 0.0], [1.3791, 2.3887, 0.0]], "currents'_directions": {"[11-20]": [1.0, 0.0, 0.0], "[1-100]": [0.0, -1.0, 0.0]}, "atoms_A": [["Re", 1.379, 0.796, 7.566], ["Re", 2.758, 1.592, 9.681], ["Re", 1.379, 0.796, 11.95], ["Re", 2.758, 1.592, 14.219], ["Re", 1.379, 0.796, 16.334]]}, "run_times": ["r²SCAN relaxation of a bulk crystal, in VASP, 2 runs (2 atoms): 23 to 32 s each on 16 vCPUs (AMD EPYC).", "r²SCAN bands of a bulk crystal, in VASP (2 atoms): 216 s on 16 vCPUs (AMD EPYC).", "PBEsol relaxation of a bulk crystal, in VASP, 2 runs (2 atoms): 10 to 29 s each on 16 vCPUs (AMD EPYC).", "PBEsol bands of a bulk crystal, in VASP (2 atoms): 91 s on 16 vCPUs (Intel Xeon).", "RPBE relaxation of a bulk crystal, in VASP, 2 runs (2 atoms): 10 to 31 s each on 16 vCPUs (AMD EPYC, Intel Xeon).", "RPBE bands of a bulk crystal, in VASP (2 atoms): 67 s on 16 vCPUs (AMD EPYC).", "PBEsol bands with spin–orbit coupling of a bulk crystal, in VASP (2 atoms): 320 s on 16 vCPUs (Intel Xeon).", "PBEsol relaxation of a film, in VASP, 2 runs (5 atoms): 47 to 172 s each on 16 vCPUs (Intel Xeon).", "r²SCAN relaxation of a film, in VASP (5 atoms): 100 s on 16 vCPUs (AMD EPYC).", "r²SCAN single point of a film, in VASP, 2 runs (5 atoms): 264 to 366 s each on 16 vCPUs (AMD EPYC, Intel Xeon).", "r²SCAN bands of a film, in VASP (5 atoms): 1,862 s on 16 vCPUs (Intel Xeon).", "r²SCAN single point of a bulk crystal, in VASP (2 atoms): 23 s on 16 vCPUs (Intel Xeon).", "PBEsol bands of a film, in VASP (5 atoms): 1,082 s on 16 vCPUs (AMD EPYC).", "PBEsol single point of a bulk crystal, in VASP (2 atoms): 15 s on 16 vCPUs (Intel Xeon).", "RPBE bands of a film, in VASP (5 atoms): 805 s on 16 vCPUs (AMD EPYC).", "RPBE single point of a bulk crystal, in VASP (2 atoms): 13 s on 16 vCPUs (AMD EPYC).", "PBEsol bands with spin–orbit coupling of a film, in VASP (5 atoms): 3,113 s on 16 vCPUs (AMD EPYC)."]}